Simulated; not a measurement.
{"formula": "C11H14N3O5P", "space_group": "P-1", "property": "orbital make-up of the electronic states", "method": {"name": "r²SCAN+rVV10, with Löwdin's projections of the states", "program": "our DFT code", "known_error": "In our tests on 61 crystals, our DFT code and VASP agreed within 0.05 eV on a centre and 1 point on a share nine times in ten, but another choice of orbitals often changes a share by 10 to 60% of itself, and typically moves a centre by 0.1 eV, or by 0.3 for an early metal's d and 0.7 for a metal's p."}, "notes": ["Our DFT code projects the states on free atoms' orbitals, made orthogonal by Löwdin's method, and our own script averages over energy, so counts and shares are approximate.", "A shell's centre is the mean energy of the middle 80% of its filled states, over all its element's atoms, and its marks are the means around their 10% and 90% points. Its count includes its share of the bonds, so a formally empty shell has one too.", "Energies are from the valence-band top, and states are counted down to −12 eV. A shell may have gaps between its marks, so its centre is a mean and needn't be a level. Weight in a distant band can pull a mark far out, and the centre too.", "The shares of the highest filled and the lowest empty state are means over any states that are degenerate with them. Those within 0.3 eV can differ, since a flatter band nearby can outweigh that state.", "The rest of the states lies in shells that aren't named, such as most elements' outer s, or in no orbital, as between the atoms.", "The remaining notes are on the crystal's structure and ground state.", "In a crystal of molecules, the gap in r²SCAN+rVV10 was typically 35 to 45% narrower than by G₀W₀ in our tests."], "caution": "Some of these results are doubtful; see the notes after them.", "values": {"filled_shells": {"C 2p": {"electrons_per_atom": 2.8, "centre_eV": -4.61, "lower_mark_eV": -9.0, "upper_mark_eV": -0.7}, "H 1s": {"electrons_per_atom": 0.6, "centre_eV": -5.17, "lower_mark_eV": -9.4, "upper_mark_eV": -2.3}, "P 3p": {"electrons_per_atom": 1.3, "centre_eV": -6.03, "lower_mark_eV": -10.0, "upper_mark_eV": -2.1}, "O 2p": {"electrons_per_atom": 4.7, "centre_eV": -3.78, "lower_mark_eV": -8.4, "upper_mark_eV": -0.9}, "N 2p": {"electrons_per_atom": 3.0, "centre_eV": -4.79, "lower_mark_eV": -8.0, "upper_mark_eV": -0.5}}, "shares_within_0.3_eV_of_the_valence_band_top_percent": {"C 2p": 58, "O 2p": 20, "N 2p": 19, "H 1s": 1, "the rest": 2}, "shares_within_0.3_eV_of_the_conduction_band_bottom_percent": {"N 2p": 79, "C 2p": 8, "H 1s": 2, "the rest": 10}, "shares_of_the_highest_filled_state_percent": {"C 2p": 78, "O 2p": 20, "N 2p": 1, "the rest": 2}, "shares_of_the_lowest_empty_state_percent": {"N 2p": 77, "C 2p": 9, "H 1s": 2, "O 2p": 1, "the rest": 10}}, "structure": {"cell": {"a": 8.112, "b": 8.5, "c": 9.865, "alpha": 77.92, "beta": 75.61, "gamma": 81.97}, "sites": [["C", "2i", 0.0137, 0.3111, 0.2372], ["C", "2i", 0.0143, 0.1414, 0.762], ["C", "2i", 0.0265, 0.2961, 0.0975], ["C", "2i", 0.0956, 0.8632, 0.3395], ["C", "2i", 0.1456, 0.3627, 0.2787], ["C", "2i", 0.1761, 0.3326, -0.0032], ["C", "2i", 0.2713, 0.9226, 0.2679], ["C", "2i", 0.2941, 0.3994, 0.1767], ["C", "2i", 0.3099, 0.3843, 0.0362], ["C", "2i", 0.3817, 0.917, 0.3753], ["C", "2i", 0.4177, 0.743, 0.4498], ["H", "2i", 0.0303, 0.9399, 0.4166], ["H", "2i", 0.0309, 0.0226, 0.8277], ["H", "2i", 0.0441, 0.7697, 0.1706], ["H", "2i", 0.0811, 0.7419, 0.9299], ["H", "2i", 0.1396, 0.177, 0.7022], ["H", "2i", 0.1331, 0.3736, 0.3882], ["H", "2i", 0.1877, 0.3231, 0.8869], ["H", "2i", 0.2523, 0.0486, 0.2157], ["H", "2i", 0.3649, 0.1042, 0.4651], ["H", "2i", 0.3984, 0.437, 0.2092], ["H", "2i", 0.3773, 0.3478, 0.4879], ["H", "2i", 0.4262, 0.4117, 0.9572], ["H", "2i", 0.505, 0.9611, 0.317], ["H", "2i", 0.4783, 0.6721, 0.3662], ["P", "2i", 0.2229, 0.6476, 0.534], ["O", "2i", 0.1151, 0.6971, 0.4164], ["O", "2i", 0.1348, 0.7358, 0.6644], ["O", "2i", 0.2421, 0.4695, 0.5763], ["O", "2i", 0.2963, 0.0143, 0.4753], ["O", "2i", 0.4734, 0.2681, 0.456], ["N", "2i", 0.3459, 0.8944, 0.9236], ["N", "2i", 0.3498, 0.8668, 0.0406], ["N", "2i", 0.3674, 0.8222, 0.1626]], "relaxed_in": "r²SCAN+rVV10", "starting_structure": "a measured one from the Crystallography Open Database"}, "ground_state": {"method": "r²SCAN+rVV10", "program": "our DFT code", "energy_above_hull_meV_per_atom": 332, "magnetic_order": "none"}, "notes_on_the_results": {"notes": ["What a shell has below the lowest energy that is counted, as in the 2s bands of N, O and F, is left out, so its count can be short. That limit may run through a band here, so the marks and centres of P 3p may depend on it.", "The remaining notes are on the crystal's structure and ground state.", "Its volume ends 5% smaller than in the measured structure from which it began. The calculation leaves out thermal and zero-point expansion."]}, "run_times": {"this_property": ["Our DFT code, r²SCAN+rVV10 single point with density of states (68 atoms, 36 k-points, 294-point k-mesh for the density of states): 4.5 min on 16 vCPUs (Intel Xeon)."]}}